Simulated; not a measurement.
{"formula": "Bi2O3", "space_group": "P-42_1c", "property": "core-level binding energy in X-ray photoemission", "of": {"line": "Bi 4f7/2"}, "method": {"name": "HSE06 without the valence electrons' spin–orbit coupling, with a core electron taken out of one atom in a supercell of 40 atoms, and the valence electrons relaxed (ΔSCF)", "program": "dft", "known_error": "In our tests without moments, this calculation in HSE06 put 15 measured lines of elements past Ti too low by 0.4 to 2.8 eV, so only differences between one element's crystals should be set against measurements."}, "notes": ["The hole leaves the supercell charged. The DFT code adds 0.41 eV for its periodic images, with the electrons' permittivity of 5.7 to 5.8 that it gives in r²SCAN.", "Counted from the valence band's top, an energy tells as much of that top as of the atom's charge, and a spectrum that is counted from the Fermi level would lie higher.", "The energies are the calculation's own, with no measured line to set their scale. In the supercell, the DFT code's search for a lower state of the electrons was off. Satellites, vibrations and surfaces are left out.", "The remaining notes are on the crystal's structure and ground state.", "A real form can lie above another if it is made at high pressure or temperature. DFT can also misrank two forms, as r²SCAN puts rutile above anatase, and hcp Co above bcc.", "With spin–orbit coupling a gap in r²SCAN is usually too narrow, so it needn't be nearer the real one than the gap without."], "values": {"binding_energy_from_the_valence_band_top_eV": 155.24, "counted_from": "the valence band's top"}, "structure": {"cell": {"a": 7.851, "c": 5.637}, "sites": [["Bi", "8e", 0.0271, 0.2586, 0.243], ["O", "4d", 0, 0.5, 0.4018], ["O", "8e", 0.1794, 0.2111, 0.5467]], "relaxed_in": "r²SCAN", "starting_structure": "a measured one from the Crystallography Open Database"}, "ground_state": {"method": "r²SCAN", "program": "dft", "energy_above_hull_meV_per_atom": 8, "magnetic_order": "none"}, "notes_on_the_results": {"notes": ["The same calculation in plain r²SCAN gives 156.93 eV. Part of that difference is the core's own, and alike in all of the element's crystals.", "The remaining notes are on the crystal's structure and ground state.", "The crystal lies 8 meV per atom above another structure of this formula, a measured one (COD 1526458) in space group P2_1/c.", "Without spin–orbit coupling, a wide gap in r²SCAN of an oxide of Bi is typically within about 10% of the measured edge of absorption."]}, "run_times": {"this_property": ["HSE06 single point (20 atoms, 16 k-points): 16 s on 16 vCPUs (AMD EPYC).", "r²SCAN DFPT permittivity and Born charges with their ground state (20 atoms, 54 k-points, 54-point k-mesh for the density and further k-points of its own for the field's response): 15 s on 16 vCPUs (AMD EPYC).", "pydefect, image-charge correction: 2 s on 4 vCPUs (AMD EPYC).", "HSE06 ΔSCF core-level binding energy from a ground state and a spin-polarised core-hole run (40 atoms, 2×2×2 k-mesh): 9.5 min on 32 vCPUs (AMD EPYC).", "r²SCAN single point (20 atoms, 16 k-points): 5 s on 4 vCPUs (AMD EPYC).", "r²SCAN ΔSCF core-level binding energy from a ground state and a spin-polarised core-hole run (40 atoms, 2×2×2 k-mesh): 22 s on 16 vCPUs (AMD EPYC).", "Together these used 5.3 vCPU-hours."]}}